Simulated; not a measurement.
{"material": "amorphous SiO₂/largely crystalline HfO₂ with an oxide layer of 75% Ti and 25% C", "family": "dipole layers between amorphous silica and largely crystalline hafnia", "design": {"dopant": "Ti", "codopant": "C", "share": 25}, "added_cations_1e14_per_cm2": {"C": 1.81, "Ti": 5.44}, "method": "Learned potentials made this structure. NEP89 quenched the two films, and PET-MAD relaxed them, and then, with every mass set to 25 u, melted the middle of the stack at 5000 K, held it at 3200 K for 4.5 ps, cooled it to 1400 K in 9 ps and then to 100 K, and relaxed it. r²SCAN at 500 eV (PAW, Γ point, dipole correction) then relaxed it for up to 12 steps, towards 0.12 eV/Å. Atoms tagged 0 stayed where the potentials put them, and those tagged 2 moved as one body. The undoped stacks' and crystalline oxides' values were calculated beforehand in the DFT code, with the same PAW files. A threshold shift is the vacuum step of a blank, which is the same stack with a layer of HfO₂, less this stack's. In trials with C alone, no chain of bonds joined the silica to the hafnia in 12 of 16 cells. The shift of such a cell is that of two separate faces with the oxide between them, and not of a bonded gate stack. About half of the carbon was free CO₂.", "check_against_measurements": "This method missed its check: for six elements, differences between mean shifts were 0.32 V off, where 0.25 was allowed and predicting no change gives 0.44. That supports a large change's direction, and not its size. The other quantities are unchecked. No measured shift was compared for C. Measured with Ti alone, in other stacks: about +0.25 V for 1 nm of its oxide (Maeng et al., Applied Physics Letters 96, 082905, 2010).", "limits": "There is no silicon channel, gate metal or fixed charge, and the layer was put at the interface by hand. The potentials have no explicit long-range electrostatics. PET-MAD's energies favour large dipoles more than r²SCAN's do, so it probably exaggerates differences between layers. The slab's free faces can set its gap. The melt's height is fixed by an assumed volume for each oxide, which the added thickness mostly repeats.", "note": "This is one small glass. Its step scatters from glass to glass by 0.6 to 1.2 V, depending on the layer, so only the mean of many is a prediction. A state's shares are as the DFT code divides it among the atoms, and another division would give other shares.", "zero_of_the_shifts": "The blank only adds HfO₂ to HfO₂, which should shift nothing, yet its vacuum step lies 0.26 ± 0.05 V from that of the stack with no layer, for an unknown cause. So the zero of these shifts is unsure by about that much, and those from the blank were mostly more negative than the measured ones. This layer's mean shift is negative from the blank and positive from the stack with no layer, so the calculation doesn't show which way it moves a threshold.", "threshold_shift_of_all_cells_V": {"mean": -0.143, "standard_error": 0.059, "cells": 124, "mean_from_the_stack_with_no_layer": 0.131}, "r2SCAN": {"vacuum_step_hafnia_less_silica_eV": -1.174, "slab_gap_eV": 3.041, "highest_filled_state_shares": {"O": 0.94, "Si": 0.0, "Hf": 0.06, "Ti": 0.0, "C": 0.0}, "lowest_empty_state_shares": {"O": 0.19, "Si": 0.01, "Hf": 0.04, "Ti": 0.76, "C": 0.01}, "threshold_shift_V": -0.35, "largest_force_left_eV_per_angstrom": 0.429, "dopants": {"C": {"effective_coordination_number": 2.47, "oxygen_bond_angstrom": 1.221, "share_of_its_oxygens_on_Si": 0.2, "share_of_its_oxygens_on_Hf": 0.2}, "Ti": {"effective_coordination_number": 4.28, "oxygen_bond_angstrom": 1.857, "share_of_its_oxygens_on_Si": 0.32, "share_of_its_oxygens_on_Hf": 0.64}}, "Si_O_Si_bridges": 41, "oxygens_on_one_Si": 15, "O_O_bonds": 0}, "structure_from_the_learned_potentials": {"cell_angstrom": [10.5, 10.5, 29.0], "elements": "O Si Si O O O Si O O O O Si O Si Si O Si Si O O O Si Si O O O O O O O O O Si O O O Si Si O O O Si O O O O Si O Si O Si O O O O Si O O Si Si O O Si Si O O Si O Si O O O Hf O O Hf O O Hf O O O Hf Hf Hf O O Hf O O Hf O O Hf O O O Hf O O O O O O Hf Hf O O O O O O O O O O O Hf Hf O O O O O O Hf Hf O O Hf O O Hf Hf Hf O O O O Hf O Hf Hf Hf O Ti Ti O O O O O O O C C Ti O O O Ti O O O O Ti O Ti", "tags": "110111100111101011111011101101111001010000000011000001100111110010010000122122112221122122111222111111122111211212221221112122122211222221111221111111111111111111111111", "positions_angstrom": [[1.152, 2.452, 9.786], [1.992, 8.393, 9.313], [0.545, 3.571, 8.751], [7.439, 1.188, 9.316], [0.101, 4.693, 9.831], [7.268, 2.609, 12.152], [3.679, 10.44, 10.976], [4.433, 6.752, 5.164], [5.133, 9.379, 5.66], [9.188, 10.191, 10.691], [4.842, 5.495, 9.381], [9.684, 5.647, 10.727], [6.848, 0.125, 13.019], [8.955, 9.348, 6.801], [6.672, 9.338, 13.994], [5.259, 4.156, 5.22], [0.202, 7.407, 13.161], [7.614, 7.364, 18.979], [0.844, 2.033, 15.969], [5.215, 0.158, 10.527], [8.692, 4.748, 11.627], [8.358, 6.497, 8.055], [0.034, 9.62, 11.331], [6.248, 5.008, 12.489], [3.138, 1.47, 11.114], [4.256, 7.725, 7.602], [8.878, 6.556, 9.613], [0.011, 6.431, 11.877], [6.817, 6.023, 7.978], [3.51, 9.677, 12.398], [3.978, 5.533, 18.003], [7.274, 1.147, 16.915], [6.16, 0.125, 9.251], [9.848, 2.943, 7.777], [9.446, 10.3, 8.015], [0.937, 8.384, 16.888], [4.066, 5.213, 5.598], [1.574, 1.883, 11.294], [5.896, 3.523, 7.631], [5.955, 1.586, 5.705], [10.474, 4.151, 5.488], [6.244, 3.152, 6.085], [1.408, 8.662, 7.838], [2.59, 8.597, 5.597], [10.284, 9.016, 5.876], [8.441, 7.936, 7.375], [7.218, 4.124, 11.55], [5.199, 8.884, 17.58], [6.064, 0.06, 6.319], [7.864, 3.404, 5.898], [1.165, 8.214, 6.305], [2.559, 4.74, 5.151], [1.379, 4.453, 7.654], [7.182, 9.334, 9.242], [0.896, 0.44, 11.585], [1.242, 4.994, 6.102], [0.971, 6.608, 6.134], [2.617, 6.871, 9.3], [7.084, 1.677, 13.427], [8.457, 10.393, 9.306], [3.038, 9.543, 9.776], [6.863, 4.077, 9.97], [9.262, 3.897, 6.563], [3.867, 6.323, 8.391], [0.763, 8.551, 10.355], [5.434, 0.229, 7.819], [4.122, 8.143, 6.004], [9.624, 0.519, 17.757], [6.134, 4.733, 8.692], [9.126, 5.378, 7.204], [7.634, 10.082, 6.162], [3.843, 5.244, 7.197], [2.026, 10.107, 19.794], [5.578, 7.654, 22.033], [5.577, 10.377, 21.839], [0.505, 2.191, 18.273], [9.078, 7.654, 22.031], [7.33, 5.168, 23.794], [9.207, 4.664, 19.768], [7.533, 1.016, 20.028], [9.08, 10.377, 21.84], [0.327, 2.727, 23.844], [9.078, 3.875, 23.421], [5.468, 5.122, 19.625], [7.197, 2.371, 18.558], [3.827, 5.168, 23.794], [9.076, 2.403, 22.031], [1.431, 6.568, 15.67], [3.827, 7.976, 23.846], [7.327, 2.726, 23.849], [5.278, 9.84, 19.728], [0.346, 8.967, 19.743], [9.117, 3.086, 18.28], [9.079, 9.124, 23.423], [0.328, 7.976, 23.845], [0.328, 10.419, 23.796], [3.855, 3.729, 20.133], [2.288, 5.029, 19.449], [5.287, 0.867, 18.385], [8.775, 8.447, 18.327], [7.413, 6.39, 20.304], [5.172, 9.403, 14.693], [6.368, 6.615, 18.204], [0.327, 5.169, 23.794], [2.078, 3.874, 23.42], [4.799, 6.917, 16.886], [3.827, 6.246, 20.287], [3.653, 1.03, 20.195], [7.328, 10.417, 23.796], [1.297, 5.93, 17.661], [3.576, 8.918, 19.731], [9.079, 5.128, 21.836], [5.464, 3.391, 18.312], [2.078, 10.377, 21.839], [5.578, 5.128, 21.838], [5.578, 2.403, 22.034], [7.035, 8.838, 19.741], [5.578, 3.875, 23.421], [7.327, 6.539, 22.32], [3.531, 2.764, 14.352], [4.455, 1.473, 15.878], [9.081, 4.431, 15.092], [2.078, 2.402, 22.031], [0.462, 6.258, 20.149], [3.828, 2.727, 23.847], [3.827, 1.288, 22.322], [5.7, 10.44, 16.503], [7.328, 7.976, 23.848], [2.077, 5.128, 21.838], [2.078, 9.124, 23.422], [7.304, 3.914, 19.911], [1.884, 0.453, 17.961], [0.327, 6.538, 22.32], [5.579, 9.124, 23.423], [0.326, 1.288, 22.321], [2.077, 7.654, 22.029], [3.828, 10.418, 23.797], [7.467, 9.701, 15.418], [0.269, 1.042, 20.067], [9.078, 10.145, 19.581], [7.26, 3.96, 16.438], [7.327, 1.288, 22.322], [3.827, 6.539, 22.32], [0.074, 7.367, 18.478], [8.294, 1.723, 14.498], [3.939, 2.424, 18.866], [8.81, 0.528, 15.854], [2.414, 3.108, 18.152], [3.259, 7.368, 15.671], [8.92, 6.124, 18.408], [2.518, 9.911, 15.12], [10.147, 8.862, 12.698], [1.795, 7.588, 13.566], [10.218, 6.886, 14.609], [4.526, 2.142, 14.8], [8.18, 4.194, 15.768], [1.243, 10.153, 16.272], [4.393, 7.221, 13.175], [1.572, 4.655, 14.989], [0.561, 3.764, 19.668], [3.352, 8.605, 13.869], [5.828, 6.191, 15.344], [1.308, 2.738, 12.666], [10.208, 10.167, 15.237], [7.05, 7.938, 13.348], [5.92, 6.463, 13.566], [5.657, 2.228, 14.146], [1.589, 2.974, 14.54]]}, "structure_after_r2SCAN": {"cell_angstrom": [10.5, 10.5, 29.0], "elements": "O Si Si O O O Si O O O O Si O Si Si O Si Si O O O Si Si O O O O O O O O O Si O O O Si Si O O O Si O O O O Si O Si O Si O O O O Si O O Si Si O O Si Si O O Si O Si O O O Hf O O Hf O O Hf O O O Hf Hf Hf O O Hf O O Hf O O Hf O O O Hf O O O O O O Hf Hf O O O O O O O O O O O Hf Hf O O O O O O Hf Hf O O Hf O O Hf Hf Hf O O O O Hf O Hf Hf Hf O Ti Ti O O O O O O O C C Ti O O O Ti O O O O Ti O Ti", "tags": "110111100111101011111011101101111001010000000011000001100111110010010000122122112221122122111222111111122111211212221221112122122211222221111221111111111111111111111111", "positions_angstrom": [[1.148, 2.398, 9.701], [2.05, 8.424, 9.283], [0.545, 3.571, 8.751], [7.488, 1.256, 9.22], [0.069, 4.634, 9.85], [7.441, 2.498, 11.893], [3.756, 10.494, 10.814], [4.433, 6.752, 5.164], [5.133, 9.379, 5.66], [9.33, 10.404, 10.655], [4.845, 5.484, 9.385], [9.694, 5.657, 10.704], [7.209, -0.07, 12.588], [8.955, 9.348, 6.801], [6.981, 9.167, 13.584], [5.259, 4.156, 5.22], [0.315, 7.431, 13.013], [7.936, 7.3, 18.516], [1.236, 2.035, 15.627], [5.304, 0.256, 10.486], [8.678, 4.838, 11.664], [8.358, 6.497, 8.055], [0.11, 9.702, 11.308], [6.171, 4.753, 12.345], [3.202, 1.51, 10.911], [4.256, 7.725, 7.602], [8.902, 6.568, 9.598], [0.119, 6.442, 11.753], [6.817, 6.023, 7.978], [3.612, 9.712, 12.207], [4.273, 5.465, 17.556], [7.604, 1.073, 16.454], [6.23, 0.18, 9.21], [9.848, 2.943, 7.777], [9.446, 10.3, 8.015], [1.301, 8.366, 16.538], [4.066, 5.213, 5.598], [1.654, 1.889, 11.178], [5.896, 3.523, 7.631], [5.955, 1.586, 5.705], [10.474, 4.151, 5.488], [6.244, 3.152, 6.085], [1.408, 8.662, 7.838], [2.59, 8.597, 5.597], [10.284, 9.016, 5.876], [8.441, 7.936, 7.375], [7.291, 4.048, 11.443], [5.573, 8.882, 17.14], [6.064, 0.06, 6.319], [7.864, 3.404, 5.898], [1.165, 8.214, 6.305], [2.559, 4.74, 5.151], [1.379, 4.453, 7.654], [7.256, 9.396, 9.305], [1.032, 0.464, 11.645], [1.242, 4.994, 6.102], [0.971, 6.608, 6.134], [2.634, 6.887, 9.31], [7.393, 1.458, 13.082], [8.513, 10.476, 9.31], [3.134, 9.578, 9.627], [6.998, 4.084, 9.867], [9.262, 3.897, 6.563], [3.867, 6.323, 8.391], [0.85, 8.643, 10.34], [5.434, 0.229, 7.819], [4.122, 8.143, 6.004], [9.972, 0.443, 17.311], [6.134, 4.733, 8.692], [9.126, 5.378, 7.204], [7.634, 10.082, 6.162], [3.843, 5.244, 7.197], [2.368, 10.024, 19.345], [5.908, 7.566, 21.557], [5.907, 10.289, 21.364], [0.804, 2.161, 17.84], [9.408, 7.565, 21.556], [7.66, 5.079, 23.319], [9.476, 4.616, 19.287], [7.86, 0.933, 19.57], [9.41, 10.289, 21.364], [0.657, 2.639, 23.369], [9.408, 3.786, 22.946], [5.766, 5.023, 19.149], [7.487, 2.284, 18.109], [4.157, 5.08, 23.319], [9.406, 2.315, 21.556], [1.745, 6.524, 15.322], [4.157, 7.888, 23.371], [7.657, 2.638, 23.374], [5.614, 9.77, 19.255], [0.677, 8.904, 19.317], [9.396, 3.026, 17.805], [9.409, 9.036, 22.947], [0.658, 7.888, 23.37], [0.659, 10.33, 23.321], [4.196, 3.64, 19.661], [2.593, 4.948, 19.006], [5.66, 0.83, 17.95], [9.092, 8.4, 17.896], [7.823, 6.296, 19.826], [5.487, 9.3, 14.282], [6.674, 6.546, 17.77], [0.657, 5.08, 23.319], [2.408, 3.786, 22.945], [5.084, 6.906, 16.522], [4.15, 6.17, 19.818], [3.984, 0.952, 19.717], [7.658, 10.328, 23.321], [1.607, 5.873, 17.262], [3.908, 8.84, 19.225], [9.41, 5.039, 21.361], [5.77, 3.33, 17.793], [2.409, 10.288, 21.364], [5.908, 5.04, 21.363], [5.908, 2.315, 21.558], [7.327, 8.726, 19.308], [5.908, 3.786, 22.946], [7.657, 6.451, 21.845], [3.94, 2.597, 13.865], [4.565, 1.452, 15.667], [9.772, 4.171, 14.953], [2.408, 2.314, 21.556], [0.757, 6.187, 19.699], [4.158, 2.639, 23.372], [4.158, 1.199, 21.847], [5.994, 10.431, 16.035], [7.658, 7.888, 23.373], [2.407, 5.04, 21.362], [2.408, 9.036, 22.946], [7.587, 3.831, 19.444], [2.229, 0.463, 17.566], [0.657, 6.45, 21.844], [5.909, 9.036, 22.947], [0.656, 1.2, 21.846], [2.407, 7.566, 21.554], [4.158, 10.33, 23.322], [7.796, 9.556, 14.989], [0.584, 0.975, 19.618], [9.429, 10.089, 19.15], [7.633, 3.91, 15.815], [7.657, 1.2, 21.847], [4.157, 6.451, 21.845], [0.378, 7.313, 18.064], [8.665, 1.551, 14.067], [4.249, 2.353, 18.37], [9.122, 0.361, 15.437], [2.717, 3.1, 17.722], [3.549, 7.368, 15.309], [9.238, 6.063, 17.896], [2.934, 9.91, 14.866], [10.137, 8.849, 12.592], [1.921, 7.668, 13.325], [10.431, 6.812, 14.45], [4.794, 1.95, 14.513], [8.71, 4.045, 15.391], [1.589, 10.125, 15.94], [4.54, 7.174, 12.796], [2.116, 4.66, 14.651], [0.839, 3.711, 19.217], [3.584, 8.56, 13.599], [6.033, 6.155, 14.979], [1.47, 2.843, 12.477], [10.618, 10.162, 14.836], [7.288, 7.746, 12.942], [6.044, 6.368, 13.213], [6.016, 1.706, 14.053], [1.996, 2.974, 14.258]]}, "run_times": ["melt and quench of 2 cells with the learned potential PET-MAD, 64 runs (168 atoms): 2,254 to 6,858 s each on 4 vCPUs (AMD EPYC, Intel Xeon).", "r²SCAN relaxation, 124 runs (168 atoms): 97 to 1,110 s each on 16 vCPUs (AMD EPYC, Intel Xeon).", "HSE06 single point, 4 runs (168 atoms): 434 to 783 s each on 16 vCPUs (AMD EPYC, Intel Xeon)."]}